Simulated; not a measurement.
{"formula": "MnCo", "space_group": "Pm-3m", "property": "plasma frequency and Fermi velocity", "method": {"name": "r²SCAN", "program": "The DFT code and BoltzTraP2 26.3.1", "known_error": "In our tests on 28 metals, its plasma frequencies missed the measured ones by 13% in the median and were mostly too high, most of all in the magnets Fe and FeSn, at 1.7 and 2.6 times the measured."}, "notes": ["BoltzTraP2 interpolated the bands from 1785 irreducible k-points. The sums over the Fermi surface are at 300 K, without spin–orbit coupling. The plasma frequency is Drude's, unscreened. All electrons are taken to have one mean free path λ, which isn't calculated. Correlations that make electrons heavier are left out.", "These are the figures of the magnetic order that is given, and can change much with that order.", "The remaining notes are on the crystal's structure and ground state.", "r²SCAN puts the magnetic metals Cr, Fe and Co too low in energy beside many of their compounds, so one that has been made can seem unstable, most of all where that element is among its competing phases.", "r²SCAN can give a metal moments that are too large, or that the real one lacks, and can choose the wrong order.", "r²SCAN's large moments on Mn made several metals' volumes over 5% too large in our tests."], "caution": "The crystal's structure or ground state is in some doubt; see the notes after the results.", "structure": {"cell": {"a": 2.841}, "sites": [["Mn", "1a", 0, 0, 0], ["Co", "1b", 0.5, 0.5, 0.5]], "relaxed_in": "r²SCAN", "starting_structure": "a calculated one from the Alexandria database"}, "values": {"plasma_frequency_eV": 5.52, "rms_fermi_velocity_1e5_m_per_s": 4.26, "resistivity_times_mean_free_path_1e-16_ohm_m2": 7.5, "spin_polarisation_of_current_percent": 85}, "ground_state": {"method": "r²SCAN", "program": "dft", "energy_above_hull_meV_per_atom": 71, "magnetic_order": "ferromagnetic"}, "notes_on_the_results": {"notes": ["The mean plasma frequency is 5.32 eV for the majority spin and 1.51 eV for the minority spin, which add in squares. In these sums the two spins have 0.68 and 0.06 states per eV and atom, with root-mean-square velocities of 4.27 and 4.21 × 10⁵ m/s. With one relaxation time, the current's spin polarisation is 85%, in favour of the majority spin.", "The remaining notes are on the crystal's structure and ground state.", "The crystal's relaxation moved far from the starting structure.", "The crystal's relaxation began in space group Pmmn with 4 atoms in the primitive cell, and ended within 0.03 Å of the higher symmetry of space group Pm-3m."]}, "run_times": {"this_property": ["r²SCAN single point with band energies, 8 runs (2 atoms, 9,826 k-points, spin-polarised): from 10 s (bands at 320 k-points) to 38 s (bands at 728 k-points) on 4 vCPUs (Intel Xeon), summing to 2.9 min.", "BoltzTraP2, band interpolation and Boltzmann transport, 4 runs (2 atoms, 5 bands): from 11 s (140 irreducible k-points) to 72 s (1,785 irreducible k-points) on 4 vCPUs, summing to 2.0 min.", "Together these used 20 vCPU-minutes."]}}